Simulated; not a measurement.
{"formula": "K2Mn3O7", "space_group": "P-1", "property": "magnetic ground state among collinear orders", "method": {"name": "r²SCAN+U (U = 1.7 eV on Mn)", "program": "dft", "known_error": "On oxides and halides with a U in our tests, it told rightly whether a magnet has a net moment or is an antiferromagnet in 158 of 184, missed measured ordered moments by 0.3 μB on average, and gave an order to 10 of 11 that really have none. Its competing phases and elements may have used any of our builds. Put on one zero, their energies agreed within 0.13 meV per atom in nine of ten, but about one magnetic run in fifty ended in another state."}, "notes": ["The moments are spins alone, and a site's is that within a sphere whose radius is about 0.4 of its atom's shortest bond.", "A label such as Mn1 counts that element's sites, in the structure's order.", "In our tests on oxides, the gap in r²SCAN with a U missed measured ones by 0.5 eV on average, and was about as often too wide as too narrow."], "caution": "Some of these results are doubtful; see the notes after them.", "structure": {"cell": {"a": 7.044, "b": 7.626, "c": 7.59, "alpha": 109.89, "beta": 99.71, "gamma": 117.62}, "sites": [["K", "2i", 0.1888, 0.1954, 0.3928], ["K", "2i", 0.2491, 0.2941, -0.027], ["Mn", "2i", 0.1406, 0.6425, 0.4201], ["Mn", "2i", 0.2792, 0.7805, 0.8588], ["Mn", "2i", 0.4231, 0.9192, 0.2786], ["O", "2i", 0.0352, 0.3697, 0.2005], ["O", "2i", 0.1241, 0.7911, 0.2784], ["O", "2i", 0.1823, 0.5246, 0.614], ["O", "2i", 0.2496, 0.9067, 0.6788], ["O", "2i", 0.3562, 0.6897, 0.041], ["O", "2i", 0.3844, 0.0462, 0.1082], ["O", "2i", 0.4584, 0.8009, 0.4582]], "relaxed_in": "r²SCAN+U (U = 1.7 eV on Mn)", "starting_structure": "a guess, made by putting other elements into another crystal's structure, and relaxing or resizing it with learned potentials"}, "values": {"magnetic_order": "ferromagnetic", "kind_of_order_is_decided_in_this_method": false, "net_moment_μB_per_formula_unit": 9.0, "magnetisation_T": 0.67, "site_moments_μB": {"Mn1": 2.59, "Mn2": 2.59, "Mn3": 2.58, "O3": -0.04, "O6": -0.04, "O7": -0.03}, "list_of_orders": [{"order": "parallel spins", "energy_meV_per_magnetic_atom": 0}, {"order": "spins opposed in none of the Mn2–Mn3 pairs at 2.82 Å, none of the Mn1–Mn3 pairs at 2.82 Å, none of the Mn1–Mn2 pairs at 2.83 Å and all of the Mn1–Mn3 pairs at 6.38 Å", "energy_meV_per_magnetic_atom": 0.0}, {"order": "spins opposed in none of the Mn2–Mn3 pairs at 2.82 Å, all of the Mn1–Mn3 pairs at 2.82 Å, none of the Mn1–Mn2 pairs at 2.83 Å and all of the Mn1–Mn3 pairs at 6.38 Å", "energy_meV_per_magnetic_atom": 0.4}, {"order": "spins opposed in all of the Mn2–Mn3 pairs at 2.82 Å, none of the Mn1–Mn3 pairs at 2.82 Å, none of the Mn1–Mn2 pairs at 2.83 Å and none of the Mn1–Mn3 pairs at 6.38 Å", "energy_meV_per_magnetic_atom": 1.3}]}, "ground_state": {"method": "r²SCAN+U", "program": "dft", "energy_above_hull_meV_per_atom": 0}, "notes_on_the_results": {"notes": ["By their coarse meshes of k-points, the list's energies can be several meV off.", "The crystal's relaxation moved far from the starting structure.", "The magnetic order is undecided, since the lowest states are too close to rank with confidence. One of them has opposed spins and no net moment, and the values are for another.", "This is the lowest state found from 48 collinear starts. The list's distances and energies, per Mn, are from rougher runs with fewer k-points, on the structure relaxed from parallel spins. The gap depends on the order: in r²SCAN+U and on the same k-points, another state, with opposed spins and no net moment, has a gap that is 0.21 eV wider. The list leaves out further states, from +0.5 up."]}}